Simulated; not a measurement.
{"formula": "RbC8", "space_group": "Fddd", "property": "cell", "units": {"volume": "Å³ per atom", "a": "Å", "b": "Å", "c": "Å"}, "notes": ["A calculated cell leaves out zero-point and thermal expansion, unless its method names them.", "The starting structure is a calculated one from the Alexandria database, with 18 atoms in the primitive cell.", "A method without structure_from relaxed the crystal itself. Its time sums all of its runs on this crystal, with any search of magnetic orders. A method with structure_from starts from that ground state, whose runs its time leaves out, and so does one with relaxed_again_from, which then relaxes the crystal by its own method. Runs on elements and free atoms, which many crystals share, are mostly left out too. Machines differ, so like runs' times can differ severalfold. K-points are counted before symmetry."], "calculated": {"the local density approximation": [{"method": "LDA", "program": "our DFT code", "values": {"volume": 12.71, "a": 4.923, "b": 8.527, "c": 21.796}, "vCPU_hours": 0.13, "longest_run": "Our DFT code, LDA single point (18 atoms, 400 k-points): 11 s on 4 vCPUs (AMD EPYC)"}], "GGAs": [{"method": "AM05", "program": "VASP 6.6.1", "values": {"volume": 13.28, "a": 4.962, "b": 8.595, "c": 22.424}}, {"method": "BLYP", "program": "our DFT code", "values": {"volume": 14.34, "a": 4.985, "b": 8.638, "c": 23.983}, "vCPU_hours": 0.34, "longest_run": "Our DFT code, BLYP relaxation (18 atoms, 351 k-points, 6 steps): 27 s on 16 vCPUs (AMD EPYC)"}, {"method": "PBE", "program": "our DFT code", "values": {"volume": 13.74, "a": 4.97, "b": 8.608, "c": 23.129}, "vCPU_hours": 0.31, "longest_run": "Our DFT code, PBE single point with band energies (18 atoms, 225 k-points, bands at 176 k-points): 42 s on 16 vCPUs (AMD EPYC)"}, {"method": "PBEsol", "program": "our DFT code", "values": {"volume": 13.15, "a": 4.954, "b": 8.581, "c": 22.267}, "vCPU_hours": 0.17, "longest_run": "Our DFT code, PBEsol single point (18 atoms, 400 k-points): 13 s on 4 vCPUs (AMD EPYC)"}, {"method": "revPBE", "program": "our DFT code", "values": {"volume": 14.08, "a": 4.991, "b": 8.649, "c": 23.482}, "vCPU_hours": 0.29, "longest_run": "Our DFT code, revPBE single point with band energies (18 atoms, 225 k-points, bands at 176 k-points): 32 s on 16 vCPUs (Intel Xeon)"}, {"method": "RPBE", "program": "our DFT code", "values": {"volume": 14.29, "a": 4.995, "b": 8.656, "c": 23.788}, "vCPU_hours": 0.21, "longest_run": "Our DFT code, RPBE relaxation (18 atoms, 243 k-points, 9 steps): 11 s on 16 vCPUs (Intel Xeon)"}], "GGAs with dispersion forces": [{"method": "BEEF-vdW", "program": "VASP 6.6.1", "values": {"volume": 13.95, "a": 4.966, "b": 8.601, "c": 23.511}}, {"method": "optB86b-vdW", "program": "VASP 6.6.1", "values": {"volume": 13.28, "a": 4.967, "b": 8.604, "c": 22.375}}, {"method": "optB88-vdW", "program": "VASP 6.6.1", "values": {"volume": 13.38, "a": 4.965, "b": 8.6, "c": 22.559}}, {"method": "PBE+D3", "program": "our DFT code", "values": {"volume": 13.3, "a": 4.961, "b": 8.593, "c": 22.456}, "vCPU_hours": 0.17, "longest_run": "Our DFT code, PBE+D3 single point (18 atoms, 400 k-points): 13 s on 4 vCPUs (AMD EPYC)"}, {"method": "rev-vdW-DF2", "program": "VASP 6.6.1", "values": {"volume": 13.36, "a": 4.964, "b": 8.598, "c": 22.531}}, {"method": "revPBE+D3", "program": "our DFT code", "values": {"volume": 13.32, "a": 4.972, "b": 8.612, "c": 22.407}, "vCPU_hours": 0.14, "longest_run": "Our DFT code, revPBE+D3 single point (18 atoms, 400 k-points): 12 s on 4 vCPUs (AMD EPYC)"}, {"method": "rVV10", "program": "VASP 6.6.1", "values": {"volume": 13.58, "a": 4.97, "b": 8.607, "c": 22.855}}, {"method": "vdW-DF-cx", "program": "VASP 6.6.1", "values": {"volume": 13.21, "a": 4.97, "b": 8.608, "c": 22.229}}, {"method": "vdW-DF2", "program": "VASP 6.6.1", "values": {"volume": 14.15, "a": 4.983, "b": 8.629, "c": 23.696}}, {"method": "vdW-DF3-opt2", "program": "VASP 6.6.1", "values": {"volume": 13.25, "a": 4.959, "b": 8.59, "c": 22.398}}], "meta-GGAs": [{"method": "LAK", "program": "VASP 6.6.1", "values": {"volume": 13.56, "a": 4.958, "b": 8.588, "c": 22.927}}, {"method": "MS2", "program": "VASP 6.6.1", "values": {"volume": 13.38, "a": 4.94, "b": 8.556, "c": 22.8}}, {"method": "revTPSS", "program": "VASP 6.6.1", "values": {"volume": 13.42, "a": 4.968, "b": 8.605, "c": 22.609}}, {"method": "r²SCAN", "program": "our DFT code", "values": {"volume": 13.35, "a": 4.949, "b": 8.572, "c": 22.652}, "vCPU_hours": 0.25, "longest_run": "Our DFT code, r²SCAN single point with band energies (18 atoms, 225 k-points, bands at 176 k-points): 19 s on 16 vCPUs (Intel Xeon)"}, {"method": "r²SCAN", "program": "VASP 6.6.1", "values": {"volume": 13.34, "a": 4.95, "b": 8.574, "c": 22.634}}, {"method": "r²SCAN+D3", "program": "our DFT code", "values": {"volume": 13.17, "a": 4.945, "b": 8.565, "c": 22.397}, "vCPU_hours": 0.21, "longest_run": "Our DFT code, r²SCAN+D3 relaxation (18 atoms, 243 k-points, 7 steps): 12 s on 16 vCPUs (AMD EPYC)"}, {"method": "r²SCAN+D4", "program": "our DFT code", "values": {"volume": 13.22, "a": 4.946, "b": 8.567, "c": 22.468}, "vCPU_hours": 0.24, "longest_run": "Our DFT code, r²SCAN+D4 single point with band energies (18 atoms, 225 k-points, bands at 176 k-points): 22 s on 16 vCPUs (Intel Xeon)"}, {"method": "r²SCAN+rVV10", "program": "our DFT code", "values": {"volume": 13.16, "a": 4.946, "b": 8.568, "c": 22.36}, "vCPU_hours": 0.27, "longest_run": "Our DFT code, r²SCAN+rVV10 relaxation (18 atoms, 243 k-points, 7 steps): 17 s on 16 vCPUs (Intel Xeon)"}], "hybrid functionals": [{"method": "B3LYP", "program": "our DFT code", "values": {"volume": 13.77, "a": 4.955, "b": 8.578, "c": 23.33}, "vCPU_hours": 1.4, "longest_run": "Our DFT code, B3LYP relaxation (18 atoms, 75 k-points, 5 steps): 4.3 min on 16 vCPUs (Intel Xeon)"}, {"method": "HSE06", "program": "our DFT code", "values": {"volume": 13.26, "a": 4.945, "b": 8.565, "c": 22.543}, "vCPU_hours": 1.1, "longest_run": "Our DFT code, HSE06 relaxation (18 atoms, 75 k-points, 5 steps): 3.2 min on 16 vCPUs (Intel Xeon)"}, {"method": "HSE06+D3", "program": "our DFT code", "values": {"volume": 12.89, "a": 4.935, "b": 8.547, "c": 22.006}, "vCPU_hours": 0.92, "longest_run": "Our DFT code, HSE06+D3 relaxation (18 atoms, 75 k-points, 5 steps): 2.4 min on 16 vCPUs (AMD EPYC)"}, {"method": "HSEsol", "program": "our DFT code", "values": {"volume": 12.94, "a": 4.933, "b": 8.544, "c": 22.103}, "vCPU_hours": 1.3, "longest_run": "Our DFT code, HSEsol relaxation (18 atoms, 75 k-points, 5 steps): 4.3 min on 16 vCPUs (Intel Xeon)"}, {"method": "PBE0", "program": "our DFT code", "values": {"volume": 13.21, "a": 4.946, "b": 8.568, "c": 22.438}, "vCPU_hours": 1.1, "longest_run": "Our DFT code, PBE0 relaxation (18 atoms, 75 k-points, 5 steps): 3.3 min on 16 vCPUs (AMD EPYC)"}, {"method": "r²SCAN0", "program": "our DFT code", "values": {"volume": 13.18, "a": 4.927, "b": 8.532, "c": 22.578}, "vCPU_hours": 1.4, "longest_run": "Our DFT code, r²SCAN0 relaxation (18 atoms, 75 k-points, 5 steps): 4.3 min on 16 vCPUs (Intel Xeon)"}, {"method": "r²SCANh", "program": "our DFT code", "values": {"volume": 13.18, "a": 4.947, "b": 8.569, "c": 22.379}, "vCPU_hours": 1.6, "longest_run": "Our DFT code, r²SCANh relaxation (18 atoms, 75 k-points, 7 steps): 5.4 min on 16 vCPUs (Intel Xeon)"}]}, "without_a_value": [{"methods": ["SCAN in VASP"], "why": "Our set-up doesn't run it."}, {"methods": ["OFR2 in VASP"], "why": "Our set-up doesn't run it."}]}